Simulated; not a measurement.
{"formula": "K3Au5Pb", "space_group": "Imma", "property": "electric field gradients and quadrupole couplings", "method": {"name": "r²SCAN", "program": "dft", "known_error": "These runs use's own PAW data, which differ from the ground state's."}, "notes": ["The gradients are for atoms at rest. Vzz is the tensor's principal value of largest size. A coupling is the size of eQVzz/h, for the isotope's tabulated quadrupole moment Q (Stone, IAEA, INDC(NDS)-0833, 2021). A site's number counts its element's sites in the structure's order.", "Spin–orbit coupling is left out, which can move the gradients at and beside Au and Pb. In our tests it moved some heavy elements' by next to nothing, and Bi's in Bi₂Se₃ by over half.", "We haven't compared a gradient at Pb with measurement, so the known error doesn't cover it."], "caution": "Some of these results are doubtful; see the notes after them.", "values": {"sites": {"K1": {"Vzz_1e21_V_per_m2": -0.53, "asymmetry": 0.74, "isotope": "39K", "quadrupole_coupling_size_MHz": 0.78, "highest_NQR_line_MHz": 0.424}, "K2": {"Vzz_1e21_V_per_m2": -0.28, "asymmetry": 0.86, "isotope": "39K", "quadrupole_coupling_size_MHz": 0.412, "highest_NQR_line_MHz": 0.23}, "Au1": {"Vzz_1e21_V_per_m2": -28.4, "asymmetry": 0.14, "Vzz_axis": "at 39° to its shortest bond (to Au)", "isotope": "197Au", "quadrupole_coupling_size_MHz": 375, "highest_NQR_line_MHz": 188}, "Au2": {"Vzz_1e21_V_per_m2": -25.7, "asymmetry": 0.01, "Vzz_axis": "at 38° to its shortest bond (to Au)", "isotope": "197Au", "quadrupole_coupling_size_MHz": 340, "highest_NQR_line_MHz": 170}, "Au3": {"Vzz_1e21_V_per_m2": -31.4, "asymmetry": 0.02, "Vzz_axis": "towards a neighbouring Pb", "isotope": "197Au", "quadrupole_coupling_size_MHz": 415, "highest_NQR_line_MHz": 207}, "Pb": {"Vzz_1e21_V_per_m2": 36.3, "asymmetry": 0.17}}}, "structure": {"cell": {"a": 5.699, "b": 19.676, "c": 8.508}, "sites": [["K", "4e", 0, 0.25, 0.375], ["K", "8h", 0, 0.0843, 0.621], ["Au", "4a", 0, 0, 0], ["Au", "8g", 0.25, 0.0661, 0.25], ["Au", "8h", 0, 0.1437, 0.0376], ["Pb", "4e", 0, 0.25, 0.8323]], "relaxed_in": "r²SCAN", "starting_structure": "a calculated one from the Materials Project"}, "ground_state": {"method": "r²SCAN", "program": "dft", "energy_above_hull_meV_per_atom": 0, "magnetic_order": "none"}, "notes_on_the_results": {"notes": ["By Löwdin's projections in the DFT code, Au1's d orbitals hold 9.82 electrons, and dxy + dx²−y² − (dxz + dyz)/2 − dz² is +0.06, with z along the axis of Vzz; Au2's d orbitals hold 9.79 electrons, and dxy + dx²−y² − (dxz + dyz)/2 − dz² is +0.07, with z along the axis of Vzz; Au3's d orbitals hold 9.80 electrons, and dxy + dx²−y² − (dxz + dyz)/2 − dz² is +0.11, with z along the axis of Vzz. These counts move charge from anions to cations, so they compare only between sites with like neighbours, and to about 0.03 electron. A positive imbalance makes Vzz more positive, but uneven p orbitals, which aren't counted, often outweigh it.", "The gradient at Au1, Au2 and Au3 is less sure than the known error says. Those of linear gold(I) were 11 to 38% too small, and those of square-planar gold(III) up to 1.9 mm/s off, most of all where the measured one is near zero.", "At K1, K2 and Pb, a coarser mesh of k-points may change the gradient by up to a quarter, or by 0.04 × 10²¹ V/m² where it is small.", "Where the asymmetry is near 1, Vzz's sign and axis say little."]}, "run_times": {"this_property": ["r²SCAN single point with electric field gradients (18 atoms, 384 k-points): 2.6 min on 4 vCPUs (Intel Xeon).", "r²SCAN single point with electric field gradients on a coarser k-mesh as a check (18 atoms, 200 k-points): 2.9 min on 4 vCPUs (Intel Xeon).", "r²SCAN single point (18 atoms, 200 k-points): 24 s on 16 vCPUs (AMD EPYC).", "Together these used 29 vCPU-minutes."]}}